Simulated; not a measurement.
{"formula": "WSeS", "space_group": "P-3m1", "property": "electric field gradients and quadrupole couplings", "method": {"name": "r²SCAN+rVV10", "program": "dft", "known_error": "In our tests on 74 crystals, 83 quadrupole couplings of various elements lay typically 10% from the measured ones, and within 25% four times in five, though small ones can be far off."}, "notes": ["The gradients are for atoms at rest. Vzz is the tensor's principal value of largest size. A coupling is the size of eQVzz/h, for the isotope's tabulated quadrupole moment Q (Stone, IAEA, INDC(NDS)-0833, 2021). A site's number counts its element's sites in the structure's order.", "Spin–orbit coupling is left out, which can move the gradients at and beside W. In our tests it moved some heavy elements' by next to nothing, and Bi's in Bi₂Se₃ by over half.", "We haven't compared a gradient at W1 and W2 with measurement, so the known error doesn't cover it.", "The remaining notes are on the crystal's structure and ground state.", "With spin–orbit coupling a gap in r²SCAN+rVV10 is usually too narrow, so it needn't be nearer the real one than the gap without."], "caution": "The crystal's structure or ground state is in some doubt; see the notes after the results.", "structure": {"cell": {"a": 3.232, "c": 25.659}, "sites": [["W", "2d", "1/3", "2/3", 0.1207], ["W", "2d", "1/3", "2/3", 0.6293], ["Se", "2d", "1/3", "2/3", 0.3048], ["Se", "2d", "1/3", "2/3", 0.4365], ["S", "2d", "1/3", "2/3", 0.8191], ["S", "2d", "1/3", "2/3", 0.9393]], "relaxed_in": "r²SCAN+rVV10", "starting_structure": "a calculated one from the Alexandria database"}, "values": {"sites": {"W1": {"Vzz_1e21_V_per_m2": -18.9, "asymmetry": 0.0}, "W2": {"Vzz_1e21_V_per_m2": -14.9, "asymmetry": 0.0}, "Se1": {"Vzz_1e21_V_per_m2": -7.35, "asymmetry": 0.0}, "Se2": {"Vzz_1e21_V_per_m2": -7.24, "asymmetry": 0.0}, "S1": {"Vzz_1e21_V_per_m2": -5.24, "asymmetry": 0.0, "Vzz_axis": "along c", "isotope": "33S", "quadrupole_coupling_size_MHz": 8.8, "highest_NQR_line_MHz": 4.4}, "S2": {"Vzz_1e21_V_per_m2": -5.31, "asymmetry": 0.0, "Vzz_axis": "along c", "isotope": "33S", "quadrupole_coupling_size_MHz": 8.91, "highest_NQR_line_MHz": 4.45}}}, "ground_state": {"method": "r²SCAN+rVV10", "program": "dft", "energy_above_hull_meV_per_atom": 13, "magnetic_order": "none"}, "notes_on_the_results": {"notes": ["By Löwdin's projections, S1's p orbital along the axis of Vzz holds 1.56 electrons, and the two across it 1.40 each on average; S2's p orbital along the axis of Vzz holds 1.56 electrons, and the two across it 1.40 each on average. These counts move charge from anions to cations, so they compare only between sites with like neighbours, and to about 0.03 electron. In our tests an imbalance of under 0.2 electron followed the gradient poorly.", "The remaining notes are on the crystal's structure and ground state.", "At its size, the gap in r²SCAN+rVV10 is typically 20 to 40% too narrow, by our tests, and can be under half the real one."]}, "run_times": {"this_property": ["r²SCAN+rVV10 single point with electric field gradients (12 atoms, 225 k-points): 15 s on 4 vCPUs (AMD EPYC).", "r²SCAN+rVV10 single point (12 atoms, 225 k-points): 21 s on 4 vCPUs (AMD EPYC).", "Together these used 2.4 vCPU-minutes."]}}